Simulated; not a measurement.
{"property": "binding of a point defect to a dislocation", "host": "SiC", "host_structure": "4H", "dislocation": "threading edge (a-type) dislocation", "burgers_vector": "1/3⟨11-20⟩, 3.08 Å long", "line": "[0001]", "glide_plane": "{1-100}", "form": "a bonding from a further search", "defect": "Sc in place of Si", "series": ["Substitutes for Si, and its vacancy, at the threading edge (a-type) dislocation in 4H-SiC, by defect", "Sc in place of Si at the dislocations of 4H-SiC, by dislocation"], "definition": "The defect's energy in the perfect crystal less that at its best place found at the core, each over the same cell without it, so that a positive value means attraction. The defect is defined by the atoms added and removed, and may take any shape. The main value has the Fermi level at the middle of each method's own gap, and on each side the charge that HSE06 makes stable there, among those found. The cores' own bands keep their filling.", "cell": "A periodic cell of 480 atoms, 10.1 Å long along the line, has two straight dislocations of opposite sign. Each lies 14 Å from the nearest other, and the cell was strained to cancel its mean stress, except along the line. One dislocation takes the defect.", "method": "Plane-wave PAW DFT in our DFT code, at 0 K, with no vibrations or spin–orbit coupling. Every run has a cutoff of 330 eV (the middle of its fade, and below the program's default for many elements) and Gaussian smearing of 0.01 eV. r²SCAN relaxed the structures, at its own lattice. The values in HSE06 and a dielectric-dependent r²SCAN hybrid (15.1% exact exchange, which is 1/ε∞ in r²SCAN) are single points on those. Each supercell's energy follows our DFT code's search for lower electronic states, magnetic ones included. The reference is a perfect supercell of 480 atoms with the same length along the line. Forces are under 0.02 eV/Å, at the k-point (¼, ¼, ¼). Charged cells have Kumagai and Oba's correction, with r²SCAN's static permittivity (a mean of 10.0), and the two cells are aligned by the potential at the atoms farthest from the cores. A charge counts only where our own test finds its carriers bound to the defect, and not spread through the cell or along a core. A carrier that only a hybrid's own relaxation would trap is missed.", "search": "At the core the learned potential PET-MAD made 74 relaxations, from unlike sites and from random leaps. At each charge of the main search another learned potential relaxed 54 starts. DFT relaxed 15 structures: the lowest of those and some sites picked for their strain or bonding, and at other charges its own lowest and some with a bond opened. The perfect crystal was searched likewise, with 7 in DFT.", "known_errors": "This kind of calculation missed its small check against measurements. In Si, r²SCAN binds neutral O 44% and neutral B 90% more strongly than measured, and neutral Au 53% more weakly, though measurements average over sites. A weaker check of sites, mostly against images of nitride alloys, passed with 9 of 10: in eight cases in GaN, AlN and diamond (four from one experiment) r²SCAN puts the solute on the observed side of the core, as its size alone would, and in GaN it picks the dislocation that gathers more Al, but not the one that gathers more Mg. Binding energies in other hosts, and the charge levels, are unchecked. In 15 repeats, a cell with 1.8 times the atoms changed r²SCAN's binding by 0.025 eV (3%) on average, and by up to 0.08 eV (20%) for a charged dopant in GaAs. In 5, a longer line changed it by 0.016 eV (1%) on average. In 29 random cases, two searches from different seeds, one twice as wide and neither with exchanges of atoms, gave main values within 0.05 eV in 25. For a vacancy and an interstitial in SiC they differed by 0.6 and 0.7 eV (19 and 66%). In 6 cases the energy at some charge differed by over 0.1 eV, so the other charges and the levels are less sure. On 67 bindings in 14 semiconductors, r²SCAN in VASP differed by 0.024 eV (2%) on average, and at most by 0.18 eV (43%), for Cu in InP. That leaves out five in which VASP ended in another spin state, and those in which it gave no value. In 58 tests of r²SCAN, PBEsol and RPBE on small cells, these settings gave forces within 0.5% of those at 600 eV with the default cores.", "doubts": ["Some of these results are doubtful; see the notes after them."], "charge": {"at_the_core": -1, "in_the_perfect_crystal": -1}, "binding_energy_eV": {"r²SCAN": 4.04, "HSE06": 4.11, "dielectric-dependent r²SCAN hybrid": 4.1}, "by_charge": {"+1": {"r²SCAN at the core": "leaves holes in a band", "r²SCAN in the perfect crystal": "leaves holes in a band"}, "0": {"r²SCAN at the core": "6 C + 1 Si at 2.26–2.78 Å, 1.0 μB", "r²SCAN in the perfect crystal": "4 C at 2.10–2.15 Å, 1.0 μB", "binding_eV": {"r²SCAN": 4.58, "HSE06": 4.68}}, "−1": {"r²SCAN at the core": "6 C at 2.23–2.78 Å, 0.0 μB", "r²SCAN in the perfect crystal": "4 C at 2.11–2.14 Å, 0.0 μB", "binding_eV": {"r²SCAN": 4.04, "HSE06": 4.11}}, "−2": {"r²SCAN at the core": "5 C + 1 Si at 2.24–2.80 Å, 1.0 μB, but not stable while the clean core is neutral, so the core itself may hold these carriers", "r²SCAN in the perfect crystal": "not calculated"}, "−3": {"r²SCAN at the core": "6 C + 1 Si at 2.24–2.80 Å, 0.0 μB, but not stable while the clean core is neutral, so the core itself may hold these carriers", "r²SCAN in the perfect crystal": "not calculated"}}, "charge_levels": {"about": "Transitions between the charges that count, in eV above the perfect crystal's valence edge, so with no shallow, hydrogen-like ones. HSE06 has only the charges that r²SCAN makes stable in or near its gap, at the core or in the crystal. The core's are given only within the window in which the clean core stays neutral, as judged by the clean array's bands and by opening or forming a bond to trap two carriers, with like trials of one. Here it's narrowed by a deeper trap, which separate runs found by relaxing a guest's charged form without the guest.", "r²SCAN": {"crystal's_gap": 2.61, "in_the_perfect_crystal": {"0/−1": 0.2}, "window": [0.69, 1.22], "at_the_core": {"0/−1": 0.74}, "binding_eV_with_the_Fermi_level_at_the_window's_ends": [4.09, 4.04]}, "HSE06": {"crystal's_gap": 3.14, "in_the_perfect_crystal": {"0/−1": 0.44}, "window": [0.97, 1.71], "at_the_core": {"0/−1": 1.01}, "binding_eV_with_the_Fermi_level_at_the_window's_ends": [4.15, 4.11]}}, "structures_in_r²SCAN": {"about": "Of the main states. Atoms are given in Å from the guest, with z along the line, and at the core y normal to {1-100}. The crystal's nearest neighbours are 1.89 Å apart. A Löwdin charge depends on its basis, and suits only a comparison of the two places.", "clean_core": {"period_ang": 10.08, "in_10.08_ang_of_line": {"rings_of_3_4_5_or_7_atoms": {"4": 1, "5": 2, "7": 2}, "atoms_without_their_four_usual_neighbours": {"C bonded to 1 C and 3 Si": 2, "C bonded to 3 Si": 3, "Si bonded to 3 C": 3, "Si bonded to 3 C and 1 Si": 2}}, "shortest_and_longest_bonds_ang": {"Si–C": [1.74, 2.07], "Si–Si": [2.21, 2.21], "C–C": [1.63, 1.63]}, "least_and_greatest_bond_angle_deg": [81, 135]}, "at_the_core": {"ang_from_the_core's_middle": 1.3, "side": "level with its middle", "clean_site's_Voronoi_volume_percent_over_the_crystal's": 27.3, "clean_site's_neighbours": {"C": 3}, "electron's_potential_energy_at_the_clean_site_over_the_far_atoms'_eV": -0.85, "nearest_atoms": "6 C at 2.23–2.78 Å", "ang_off_its_site": 0.93, "host_atoms_that_moved_over_0.3_bonds": 0, "Lowdin_charge_e": 1.17, "moment_added_to_the_cell_muB": 0.0, "charge_correction_eV": 0.06, "atoms": ["Sc 0.00 0.00 0.00", "C -1.19 1.85 -0.33", "C -1.94 -1.12 -0.30", "C -0.53 -0.14 2.25", "C 1.60 1.89 -0.31", "C 2.35 -1.03 -0.25", "C -0.51 0.08 -2.73", "Si 0.18 2.79 0.34", "Si -1.84 -1.06 -2.13", "Si -1.12 1.79 -2.17", "Si 0.60 1.08 2.87", "Si -1.52 -2.81 0.37", "Si 2.37 -1.05 -2.03", "Si 1.60 2.08 -2.05", "Si 1.94 -2.75 0.39"]}, "in_the_perfect_crystal": {"nearest_atoms": "4 C at 2.11–2.14 Å", "ang_off_its_site": 0.09, "host_atoms_that_moved_over_0.3_bonds": 0, "Lowdin_charge_e": 1.06, "moment_added_to_the_cell_muB": 0.0, "charge_correction_eV": 0.07, "atoms": ["Sc 0.00 0.00 0.00", "C 0.00 -2.02 -0.61", "C -1.75 1.01 -0.61", "C 1.75 1.01 -0.61", "C 0.00 0.00 2.14", "C 0.00 0.00 -3.01", "Si 1.58 0.91 -2.43", "Si -1.58 0.91 -2.43", "Si 0.00 -1.83 -2.43", "Si 3.11 0.02 0.08", "Si -1.57 2.69 0.08", "Si 1.57 2.69 0.08", "Si 1.54 -2.71 0.08", "Si -3.11 0.02 0.08", "Si -1.54 -2.71 0.08", "Si 0.00 1.77 2.63", "Si 1.53 -0.89 2.63", "Si -1.53 -0.89 2.63"]}}, "notes_on_the_results": {"doubts": ["In r²SCAN the clean cell would itself take up charge at that Fermi level, so the neutral line isn't the true reference there.", "The cell's two cores are bonded differently, and the defect's has more dangling bonds than the other, so a better rebuilt core would probably bind less."]}, "run_times": ["r²SCAN relaxation of the host alone in the dipole's cell, with a search for lower electronic states, in our DFT code (480 atoms): 604 s on 16 vCPUs (AMD EPYC).", "a search of a defect's sites and shapes, with the learned potential PET-MAD, 2 runs (480 atoms): 205 to 300 s each on 16 vCPUs (Intel Xeon).", "r²SCAN relaxation of the defect in the dipole's cell, with a search for lower electronic states, in our DFT code, 15 runs (480 atoms): 20 to 68 s each on one H100.", "relaxations with a learned potential, and not DFT, 8 runs (480 atoms): 6 to 16 s each on one shared H100.", "HSE06 single point of the defect in the dipole's cell, with a search for lower electronic states, in our DFT code, 4 runs (480 atoms): 26 to 30 s each on one H100.", "HSE06 single point of the host alone in the dipole's cell, with a search for lower electronic states, in our DFT code (480 atoms): 24 s on one H200.", "r²SCAN relaxation of carriers that the clean core traps, in the dipole's cell, with a search for lower electronic states, in our DFT code, 13 runs (480 atoms): 650 to 3,974 s each on 16 vCPUs (AMD EPYC, Intel Xeon).", "HSE06 single point of carriers that the clean core traps, in the dipole's cell, with a search for lower electronic states, in our DFT code, 2 runs (480 atoms): 26 to 27 s each on one H200.", "HSE06 single point of carriers that the clean core traps, in the dipole's cell, with a search for lower electronic states, in our DFT code, 4 runs (480 atoms): 965 to 1,802 s each on 16 vCPUs (AMD EPYC, AMD EPYC 9755, Intel Xeon).", "r²SCAN relaxation of the host after the guest has left, in the dipole's cell, with a search for lower electronic states, in our DFT code (480 atoms): 831 s on 16 vCPUs (Intel Xeon).", "dielectric-dependent r²SCAN hybrid single point of the defect in the dipole's cell, with a search for lower electronic states, in our DFT code (480 atoms): 33 s on one H100.", "dielectric-dependent r²SCAN hybrid single point of the host alone in the dipole's cell, with a search for lower electronic states, in our DFT code (480 atoms): 31 s on one H200.", "r²SCAN relaxation of the host alone in the perfect supercell, with a search for lower electronic states, in our DFT code (480 atoms): 204 s on 16 vCPUs (AMD EPYC).", "r²SCAN relaxation of the defect in the perfect supercell, with a search for lower electronic states, in our DFT code, 7 runs (480 atoms): 18 to 83 s each on one H100.", "HSE06 single point of the defect in the perfect supercell, with a search for lower electronic states, in our DFT code, 2 runs (480 atoms): 25 to 28 s each on one H100.", "HSE06 single point of the host alone in the perfect supercell, with a search for lower electronic states, in our DFT code (480 atoms): 27 s on one H100.", "dielectric-dependent r²SCAN hybrid single point of the defect in the perfect supercell, with a search for lower electronic states, in our DFT code (480 atoms): 32 s on one H100.", "dielectric-dependent r²SCAN hybrid single point of the host alone in the perfect supercell, with a search for lower electronic states, in our DFT code (480 atoms): 33 s on one H100."]}